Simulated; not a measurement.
{"material": "RhSn on O-terminated diamond(001)", "family": "contacts to diamond", "design": {"semiconductor": "diamond", "face": "(001)", "contact": "RhSn", "termination": "O"}, "name": "RhSn on O-terminated diamond(001)", "semiconductor": "diamond", "semiconductor_face": "(001)", "contact": "RhSn", "contact_structure": "relaxed from COD 1538742", "contact_space_group": "P2_13", "spin": "none, so any magnetic order is left out", "terminating_element": "O", "segregated_element": null, "method": "Periodic cells of alternating semiconductor and contact, each with two interfaces and its own orientation of the contact, which takes the strain. The learned potential PET-MAD chose each cell's endings and arrangement. Our DFT code then relaxed all but the semiconductor's middle in r²SCAN (PAW, 480 eV). A barrier joins r²SCAN's Fermi level to the bulk's HSE06 band edges through the electrostatic potential in that middle, with spin–orbit coupling in the valence edge. It and the interface energy are means of the cell's two interfaces. The interface energy is against the bulk semiconductor and the strained contact, whose strain energy is the learned potential's, at the chemical potentials given, which are in the middle of any range that is left free, and against the pure element for any added atoms. That with no reservoir has each cell at the potentials that favour it least, of those that the two crystals allow. A relaxation has settled once its forces are under 0.12 eV/Å and the next step promises under 0.03 eV, or once they are under 0.35 eV/Å and two steps have gained under 0.03 eV.", "check_against_measurements": {"summary": "This method failed its comparison with measurements on such contacts. Against published hole barriers of 38 contacts on bare or terminated diamond, it was 0.62 eV off (root mean square), and 0.31 eV too high on average. The difference between two contacts or terminations was 0.66 eV off, which ties with the 0.67 eV of predicting none. Compounds and interface energies are unchecked. That comparison came before terminated faces were made to keep their order, and a rerun of most of those cases was no better. The calculated gap is 5.30 eV, against a measured 5.47 (as quoted by Baumann and Nemanich, Journal of Applied Physics 83, 2072, 1998). So these values are this method's, and aren't known to be a real contact's.", "properties": {}}, "notes": ["with one cell, the barrier is that of the arrangement found, and another search could give a different one", "the interface energy includes the added atoms' binding, against their own gas or crystal, so it can be negative", "every interface is clean and at 0 K; the search lets the outer 3 to 4 Å of each crystal mix, which for a reactive metal can take up most or all of the contact, as that may be only 11 Å thick", "the search is short and can miss the lowest arrangement, and the barriers have no image lowering or band bending", "the k-mesh is shifted to leave out the zone's centre, so states at a band's very edge aren't sampled; a negative barrier means that the Fermi level lies in the band, and its size is rough", "VASP supplied the band edges' small steps from the k-mesh to the true extrema, and the spin–orbit shift", "each face has one terminating atom for each of its outer atoms, and the search favoured arrangements that keep that layer on it under the contact"], "electron_barrier_eV": 3.33, "hole_barrier_eV": 1.97, "hse06_band_gap_eV": 5.3, "interface_energy_J_per_m2": -1.75, "interface_energy_with_no_reservoir_J_per_m2": -1.41, "values_are": "means over the cells", "cells_without_a_result": 0, "barrier_standard_error_eV": 0.52, "barrier_standard_error_is": "from the 0.52 eV by which such a contact's cells usually scatter", "chemical_potentials_against_the_elements_eV": {"C": 0.0, "Rh": -0.52, "Sn": -0.52}, "cells": [{"contact_face": "(100)", "contact_strains_percent": [-2.3, -2.3], "area_angstrom2": 25.4, "formula": "C88O8Rh10Sn12", "electron_barrier_eV": 3.33, "hole_barrier_eV": 1.97, "interface_energy_J_per_m2": -1.75, "k_mesh": [6, 6, 1], "largest_force_eV_per_angstrom": 0.318, "relaxation_settled": true, "thickest_mixed_layer_angstrom": 0.0, "contact_atoms": 22, "contact_atoms_over_3.6_angstrom_from_the_semiconductors": 20, "structure_from_the_learned_potential": {"lattice_angstrom": [[5.035, 0.0, 0.0], [0.0, 5.035, 0.0], [-0.02, -2.46, 40.078]], "species": ["Rh", "Sn", "Sn", "Rh", "Sn", "O", "O", "O", "O", "C", "C", "C", "C", "C", "C", "C", "C", "C", "C", "C", "C", "C", "C", "C", "C", "C", "C", "C", "C", "C", "C", "C", "C", "C", "C", "C", "C", "C", "C", "C", "C", "C", "C", "C", "C", "C", "C", "C", "C", "C", "C", "C", "C", "C", "C", "C", "C", "C", "C", "C", "C", "C", "C", "C", "C", "C", "C", "C", "C", "C", "C", "C", "C", "C", "C", "C", "C", "C", "C", "C", "C", "C", "C", "C", "C", "C", "C", "C", "C", "C", "C", "C", "C", "C", "C", "C", "C", "O", "O", "O", "O", "Sn", "Sn", "Rh", "Sn", "Rh", "Rh", "Sn", "Sn", "Rh", "Rh", "Sn", "Sn", "Rh", "Rh", "Sn", "Sn", "Rh"], "cartesian_positions_angstrom": [[5.004, 3.847, -14.981], [2.459, 4.717, -14.628], [4.983, 1.376, -13.884], [2.49, 2.22, -13.869], [2.525, 2.13, -11.386], [1.23, 1.276, -10.153], [3.818, 1.276, -10.145], [2.528, 3.766, -9.722], [0.002, 3.785, -9.663], [1.665, 1.255, -8.871], [3.379, 1.258, -8.864], [3.797, 3.769, -8.856], [1.234, 3.772, -8.857], [3.74, -0.0, -8.017], [1.3, 0.005, -8.011], [3.739, 2.512, -8.008], [1.299, 2.511, -8.008], [0.001, 0.02, -7.155], [5.034, 2.491, -7.152], [2.525, 5.012, -7.083], [2.518, 2.543, -7.079], [5.04, 3.776, -6.258], [-0.002, 1.258, -6.244], [2.517, 1.258, -6.218], [2.515, 3.778, -6.2], [1.246, 3.782, -5.334], [1.257, 1.262, -5.34], [3.779, 1.256, -5.336], [3.786, 3.775, -5.337], [1.251, 2.522, -4.449], [1.252, 5.041, -4.448], [3.785, 2.516, -4.451], [3.782, -0.004, -4.45], [2.518, 2.518, -3.561], [2.518, 0.0, -3.561], [0.0, 2.518, -3.561], [0.0, 0.0, -3.561], [2.518, 3.777, -2.67], [2.518, 1.259, -2.67], [0.0, 3.777, -2.67], [0.0, 1.259, -2.67], [3.777, 1.259, -1.78], [3.777, 3.777, -1.78], [1.259, 1.259, -1.78], [1.259, 3.777, -1.78], [3.777, 2.518, -0.89], [3.777, 5.036, -0.89], [1.259, 2.518, -0.89], [1.259, 5.036, -0.89], [0.0, 0.0, 0.0], [0.0, 2.518, 0.0], [2.518, 0.0, 0.0], [2.518, 2.518, 0.0], [0.0, 1.259, 0.89], [0.0, 3.777, 0.89], [2.518, 1.259, 0.89], [2.518, 3.777, 0.89], [1.259, 3.777, 1.78], [1.259, 1.259, 1.78], [3.777, 3.777, 1.78], [3.777, 1.259, 1.78], [1.259, 0.0, 2.67], [1.259, 2.518, 2.67], [3.777, 0.0, 2.67], [3.777, 2.518, 2.67], [2.518, 2.518, 3.561], [2.518, 0.0, 3.561], [5.036, 2.518, 3.561], [5.036, 0.0, 3.561], [2.518, 1.256, 4.445], [-0.0, 3.77, 4.449], [2.519, 3.779, 4.448], [-0.001, 1.266, 4.453], [3.768, 1.258, 5.342], [1.267, 1.262, 5.341], [3.769, 3.777, 5.341], [1.266, 3.778, 5.335], [3.767, 2.518, 6.227], [1.271, 2.522, 6.228], [3.775, 5.034, 6.234], [1.261, 5.034, 6.228], [5.035, 2.521, 7.086], [5.038, 5.035, 7.11], [2.515, 5.031, 7.137], [2.519, 2.52, 7.15], [-0.002, 1.288, 7.968], [-0.003, 3.752, 7.976], [2.52, 1.236, 8.043], [2.522, 3.796, 8.053], [1.221, 1.255, 8.896], [3.817, 1.252, 8.899], [1.218, 3.777, 8.907], [3.818, 3.78, 8.915], [3.752, 2.51, 9.746], [1.277, 2.512, 9.742], [0.862, -0.001, 9.754], [4.186, 0.001, 9.754], [2.518, 2.514, 10.556], [0.013, 2.508, 10.62], [3.751, 0.006, 11.033], [1.309, 0.01, 11.03], [0.012, 0.854, 12.268], [2.457, 2.259, 14.682], [5.002, 1.403, 14.69], [4.951, 3.944, 15.469], [2.466, 4.83, 15.8], [1.353, 2.357, 17.243], [3.928, 1.416, 17.334], [1.371, 4.81, 18.259], [3.842, 3.849, 18.394], [4.899, 1.328, 19.889], [2.322, 2.298, 19.972], [4.839, 3.914, 20.926], [2.38, 4.883, 21.007], [1.324, 2.365, 22.505], [3.887, 1.402, 22.638], [1.412, 4.797, 23.562], [3.871, 3.853, 23.65]]}, "structure_relaxed_in_r2scan": {"lattice_angstrom": [[5.035, 0.0, 0.0], [0.0, 5.035, 0.0], [-0.012, -2.45, 40.23]], "species": ["Rh", "Sn", "Sn", "Rh", "Sn", "O", "O", "O", "O", "C", "C", "C", "C", "C", "C", "C", "C", "C", "C", "C", "C", "C", "C", "C", "C", "C", "C", "C", "C", "C", "C", "C", "C", "C", "C", "C", "C", "C", "C", "C", "C", "C", "C", "C", "C", "C", "C", "C", "C", "C", "C", "C", "C", "C", "C", "C", "C", "C", "C", "C", "C", "C", "C", "C", "C", "C", "C", "C", "C", "C", "C", "C", "C", "C", "C", "C", "C", "C", "C", "C", "C", "C", "C", "C", "C", "C", "C", "C", "C", "C", "C", "C", "C", "C", "C", "C", "C", "O", "O", "O", "O", "Sn", "Sn", "Rh", "Sn", "Rh", "Rh", "Sn", "Sn", "Rh", "Rh", "Sn", "Sn", "Rh", "Rh", "Sn", "Sn", "Rh"], "cartesian_positions_angstrom": [[4.982, 3.804, -15.075], [2.432, 4.655, -14.716], [4.965, 1.352, -13.997], [2.474, 2.159, -13.939], [2.519, 2.051, -11.456], [1.227, 1.257, -10.143], [3.808, 1.266, -10.138], [2.523, 3.768, -9.736], [-0.0, 3.782, -9.669], [1.666, 1.254, -8.871], [3.369, 1.266, -8.867], [3.797, 3.779, -8.858], [1.242, 3.769, -8.862], [3.732, 0.01, -8.025], [1.297, 0.0, -8.023], [3.742, 2.519, -8.014], [1.301, 2.509, -8.015], [-0.006, 0.025, -7.162], [5.039, 2.492, -7.153], [2.517, 5.0, -7.083], [2.521, 2.551, -7.079], [5.037, 3.779, -6.256], [-0.0, 1.256, -6.248], [2.518, 1.257, -6.221], [2.52, 3.776, -6.193], [1.255, 3.775, -5.339], [1.254, 1.254, -5.342], [3.782, 1.259, -5.343], [3.784, 3.779, -5.337], [1.251, 2.516, -4.45], [1.254, 5.031, -4.448], [3.784, 2.518, -4.451], [3.782, 0.002, -4.45], [2.518, 2.518, -3.561], [2.518, 0.0, -3.561], [0.0, 2.518, -3.561], [0.0, 0.0, -3.561], [2.518, 3.777, -2.67], [2.518, 1.259, -2.67], [0.0, 3.777, -2.67], [0.0, 1.259, -2.67], [3.777, 1.259, -1.78], [3.777, 3.777, -1.78], [1.259, 1.259, -1.78], [1.259, 3.777, -1.78], [3.777, 2.518, -0.89], [3.777, 5.036, -0.89], [1.259, 2.518, -0.89], [1.259, 5.036, -0.89], [0.0, 0.0, 0.0], [0.0, 2.518, 0.0], [2.518, 0.0, 0.0], [2.518, 2.518, 0.0], [0.0, 1.259, 0.89], [0.0, 3.777, 0.89], [2.518, 1.259, 0.89], [2.518, 3.777, 0.89], [1.259, 3.777, 1.78], [1.259, 1.259, 1.78], [3.777, 3.777, 1.78], [3.777, 1.259, 1.78], [1.259, 0.0, 2.67], [1.259, 2.518, 2.67], [3.777, 0.0, 2.67], [3.777, 2.518, 2.67], [2.518, 2.518, 3.561], [2.518, 0.0, 3.561], [5.036, 2.518, 3.561], [5.036, 0.0, 3.561], [2.517, 1.256, 4.448], [-0.001, 3.772, 4.453], [2.519, 3.78, 4.446], [0.0, 1.265, 4.452], [3.77, 1.258, 5.341], [1.265, 1.257, 5.342], [3.769, 3.773, 5.341], [1.266, 3.775, 5.337], [3.767, 2.517, 6.229], [1.27, 2.519, 6.227], [3.774, 5.033, 6.231], [1.261, 5.032, 6.23], [5.036, 2.52, 7.081], [5.036, 5.034, 7.107], [2.516, 5.03, 7.136], [2.518, 2.517, 7.147], [-0.0, 1.289, 7.964], [-0.001, 3.748, 7.97], [2.522, 1.234, 8.045], [2.517, 3.796, 8.053], [1.219, 1.253, 8.899], [3.82, 1.254, 8.903], [1.216, 3.779, 8.913], [3.819, 3.782, 8.911], [3.76, 2.516, 9.749], [1.274, 2.512, 9.748], [0.853, 0.001, 9.762], [4.185, 0.0, 9.762], [2.516, 2.534, 10.552], [0.004, 2.508, 10.626], [3.746, 0.015, 11.033], [1.297, 0.011, 11.032], [0.004, 0.832, 12.329], [2.43, 2.234, 14.747], [4.977, 1.397, 14.743], [4.925, 3.945, 15.526], [2.445, 4.818, 15.846], [1.337, 2.346, 17.262], [3.919, 1.385, 17.393], [1.375, 4.788, 18.322], [3.843, 3.814, 18.436], [4.877, 1.309, 19.939], [2.3, 2.278, 20.026], [4.817, 3.897, 20.973], [2.36, 4.866, 21.06], [1.322, 2.359, 22.559], [3.89, 1.386, 22.681], [1.405, 4.784, 23.608], [3.853, 3.825, 23.742]]}}], "notes_on_the_results": {"notes": ["the search could add or remove atoms at the chemical potentials given, as if from a reservoir, and the interface energy includes what that gained; had the two crystals been their only source, with pure elements left over, the same cells would give −1.41 J/m², or less if those elements reacted in turn"]}, "run_times": ["structure search with the learned potential PET-MAD, 2 runs (118 to 158 atoms): 823 to 1,119 s each on 16 vCPUs (AMD EPYC).", "r²SCAN relaxation in our DFT code (118 atoms): 271 s on 16 vCPUs (Intel Xeon).", "r²SCAN single point in our DFT code (118 atoms): 449 s on 16 vCPUs (Intel Xeon)."]}